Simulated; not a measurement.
{"formula": "LaRhGa2", "space_group": "P2_1/m", "property": "electric field gradients and quadrupole couplings", "method": {"name": "r²SCAN", "program": "dft", "known_error": "In our tests on 74 crystals, 83 quadrupole couplings of various elements lay typically 10% from the measured ones, and within 25% four times in five, though small ones can be far off."}, "notes": ["The gradients are for atoms at rest. Vzz is the tensor's principal value of largest size. A coupling is the size of eQVzz/h, for the isotope's tabulated quadrupole moment Q (Stone, IAEA, INDC(NDS)-0833, 2021)."], "caution": "Some of these results are doubtful; see the notes after them.", "values": {"sites": {"La": {"Vzz_1e21_V_per_m2": 9.26, "asymmetry": 0.09, "isotope": "139La", "quadrupole_coupling_size_MHz": 46.1, "highest_NQR_line_MHz": 9.87}, "Rh": {"Vzz_1e21_V_per_m2": 13.4, "asymmetry": 0.26}, "Ga": {"Vzz_1e21_V_per_m2": 6.14, "asymmetry": 0.1, "Vzz_axis": "at 62° to its shortest bond (to Rh)", "isotope": "69Ga", "quadrupole_coupling_size_MHz": 25.4, "highest_NQR_line_MHz": 12.7}}}, "structure": {"cell": {"a": 4.249, "b": 7.319, "c": 5.573, "beta": 112}, "sites": [["La", "2e", 0.0601, 0.25, 0.1237], ["Rh", "2e", 0.796, 0.25, 0.5845], ["Ga", "4f", 0.3426, 0.054, 0.6802]], "relaxed_in": "r²SCAN", "starting_structure": "a calculated one from the Alexandria database"}, "ground_state": {"method": "r²SCAN", "program": "dft", "energy_above_hull_meV_per_atom": 55, "magnetic_order": "none"}, "notes_on_the_results": {"notes": ["Among the atoms of Ga, Vzz lies along 2 different directions.", "By Löwdin's projections, Ga's p orbital along the axis of Vzz holds 0.68 electrons, and the two across it 0.74 each on average. These counts move charge from anions to cations, so they compare only between sites with like neighbours, and to about 0.03 electron. In our tests an imbalance of under 0.2 electron followed the gradient poorly.", "At La and Rh, a coarser mesh of k-points may change the gradient by up to a quarter, or by 0.04 × 10²¹ V/m² where it is small.", "The remaining notes are on the crystal's structure and ground state.", "The crystal's structure is within 0.1 Å of space group Cmcm."]}, "run_times": {"this_property": ["r²SCAN single point with electric field gradients, 2 runs (8 atoms): 11 s (1,152 k-points) and 23 s (2,464 k-points) on 16 vCPUs (AMD EPYC).", "r²SCAN single point (8 atoms, 560 k-points): 24 s on 16 vCPUs (Intel Xeon).", "Together these used 15 vCPU-minutes."]}}